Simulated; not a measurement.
{"material": "LaZn₄ on 4H-SiC(0001)", "family": "contacts to silicon carbide", "design": {"semiconductor": "4H-SiC", "face": "(0001)", "contact": "LaZn4"}, "name": "LaZn₄ on 4H-SiC(0001)", "semiconductor": "4H-SiC", "semiconductor_face": "(0001)", "contact": "LaZn4", "contact_structure": "relaxed from COD 2018489", "contact_space_group": "Cmcm", "spin": "none, so any magnetic order is left out", "terminating_element": null, "segregated_element": null, "method": "Periodic cells of alternating semiconductor and contact, each with two interfaces and its own orientation of the contact, which takes the strain. The learned potential PET-MAD chose each cell's endings and arrangement. Our DFT code then relaxed all but the semiconductor's middle in r²SCAN (PAW, 480 eV). A barrier joins r²SCAN's Fermi level to the bulk's HSE06 band edges through the electrostatic potential in that middle, with spin–orbit coupling in the valence edge. It is the named face's, and the interface energy is the mean of that face's and the opposite one's. The interface energy is against the bulk semiconductor and the strained contact, whose strain energy is the learned potential's, at the chemical potentials given, which are in the middle of any range that is left free, and against the pure element for any added atoms. That with no reservoir has each cell at the potentials that favour it least, of those that the two crystals allow. A relaxation has settled once its forces are under 0.12 eV/Å and the next step promises under 0.03 eV, or once they are under 0.35 eV/Å and two steps have gained under 0.03 eV.", "check_against_measurements": {"summary": "This method failed its comparison with measurements on such contacts. Against 8 published barriers of cleanly laid or reacted contacts on bare 6H-SiC, it was 0.39 eV off (root mean square), and 0.18 eV too high on average. Seven more, on oxygen-covered 3C-SiC, were 0.71 eV too low. Over all 15, the difference between two contacts was 0.51 eV off, which is worse than the 0.41 eV of predicting none, and had the right sign in only 12 of 23 pairs that differ by 0.2 eV or more. Most compounds, and interface energies, are unchecked. The calculated gaps are 0.11 to 0.14 eV under the measured ones in Hara's thesis (Kyoto University). So these values are this method's, and aren't known to be a real contact's.", "properties": {}}, "notes": ["on this polar face the barrier is rough, as the potential's slope in the semiconductor's middle is followed in a straight line to the face", "every interface is clean and at 0 K; the search lets the outer 3 to 4 Å of each crystal mix, which for a reactive metal can take up most or all of the contact, as that may be only 11 Å thick", "the search is short and can miss the lowest arrangement, and the barriers have no image lowering or band bending", "the k-mesh is shifted to leave out the zone's centre, so states at a band's very edge aren't sampled; a negative barrier means that the Fermi level lies in the band, and its size is rough", "VASP supplied the band edges' small steps from the k-mesh to the true extrema, and the spin–orbit shift", "the search could add or remove outer atoms, so the element that meets the contact needn't be the one that usually ends this face"], "electron_barrier_eV": 1.19, "hole_barrier_eV": 1.94, "hse06_band_gap_eV": 3.14, "interface_energy_J_per_m2": 1.73, "interface_energy_with_no_reservoir_J_per_m2": 1.83, "values_are": "means over the cells", "cells_without_a_result": 0, "barrier_standard_error_eV": 0.19, "barrier_standard_error_is": "from the 0.27 eV by which such a contact's cells usually scatter", "chemical_potentials_against_the_elements_eV": {"Si": -0.36, "C": -0.36, "La": -0.94, "Zn": -0.23}, "cells": [{"contact_face": "(001)", "contact_strains_percent": [4.3, -2.1], "area_angstrom2": 32.8, "formula": "C32La6Si33Zn22", "electron_barrier_eV": 1.26, "hole_barrier_eV": 1.87, "interface_energy_J_per_m2": 1.54, "rough_electron_barrier_at_the_opposite_face_eV": 2.56, "k_mesh": [6, 6, 1], "largest_force_eV_per_angstrom": 0.077, "relaxation_settled": true, "thickest_mixed_layer_angstrom": 0.3, "contact_atoms": 28, "contact_atoms_over_3.6_angstrom_from_the_semiconductors": 19, "structure_from_the_learned_potential": {"lattice_angstrom": [[6.152, 0.0, 0.0], [-3.076, 5.327, 0.0], [0.098, 2.126, 37.491]], "species": ["Zn", "Zn", "La", "Zn", "Zn", "La", "Si", "Zn", "C", "C", "C", "C", "Si", "Si", "Si", "Si", "C", "C", "C", "C", "Si", "Si", "Si", "Si", "C", "C", "C", "C", "Si", "Si", "Si", "Si", "C", "C", "C", "C", "Si", "Si", "Si", "Si", "C", "C", "C", "C", "Si", "Si", "Si", "Si", "C", "C", "C", "C", "Si", "Si", "Si", "Si", "C", "C", "C", "C", "Si", "Si", "Si", "Si", "C", "C", "C", "C", "Si", "Si", "Si", "Si", "Zn", "Zn", "La", "Zn", "Zn", "Zn", "Zn", "La", "Zn", "Zn", "Zn", "Zn", "Zn", "La", "Zn", "Zn", "Zn", "La", "Zn", "Zn", "Zn"], "cartesian_positions_angstrom": [[3.076, 2.303, -12.864], [3.08, 4.867, -12.83], [0.005, 3.305, -12.559], [1.739, 0.78, -11.291], [4.417, 0.782, -11.291], [3.082, 3.528, -9.964], [0.005, 1.9, -9.838], [0.006, 4.622, -9.569], [0.001, 1.75, -7.927], [-1.512, 4.423, -7.872], [1.511, 4.423, -7.873], [3.075, 1.812, -7.87], [4.581, 0.884, -7.323], [1.572, 0.884, -7.322], [-0.0, 3.526, -7.226], [3.075, 3.545, -7.186], [0.0, 3.535, -5.332], [1.533, 0.889, -5.368], [3.076, 3.563, -5.311], [4.617, 0.889, -5.37], [1.531, 4.45, -4.732], [3.075, 1.766, -4.745], [-1.531, 4.45, -4.732], [-0.001, 1.76, -4.734], [1.538, 4.44, -2.836], [3.076, 1.776, -2.836], [-1.538, 4.44, -2.836], [0.0, 1.776, -2.836], [0.0, 0.0, -2.205], [-1.538, 2.664, -2.205], [3.076, 0.0, -2.205], [1.538, 2.664, -2.205], [0.0, 0.0, -0.312], [-1.538, 2.664, -0.312], [3.076, 0.0, -0.312], [1.538, 2.664, -0.312], [1.538, 4.44, 0.312], [3.076, 1.776, 0.312], [-1.538, 4.44, 0.312], [0.0, 1.776, 0.312], [1.538, 4.44, 2.199], [3.076, 1.776, 2.199], [-1.538, 4.44, 2.199], [0.0, 1.776, 2.199], [0.0, 3.552, 2.83], [1.538, 0.888, 2.83], [3.076, 3.552, 2.83], [4.614, 0.888, 2.83], [0.001, 3.555, 4.727], [1.54, 0.888, 4.724], [3.076, 3.552, 4.737], [4.614, 0.889, 4.729], [1.535, 4.442, 5.354], [3.074, 1.771, 5.353], [-1.535, 4.444, 5.349], [0.004, 1.778, 5.34], [0.007, 1.781, 7.226], [-1.536, 4.447, 7.246], [1.533, 4.445, 7.253], [3.072, 1.767, 7.253], [-1.533, 2.662, 7.84], [-0.002, 0.012, 7.861], [1.537, 2.669, 7.875], [-0.0, 5.321, 7.902], [-1.532, 2.657, 9.706], [-0.007, 0.029, 9.746], [1.546, 2.678, 9.774], [-0.005, 5.304, 9.865], [3.074, 1.784, 10.378], [-1.599, 4.416, 10.386], [0.012, 1.797, 10.423], [1.587, 4.434, 10.469], [4.319, 2.643, 12.241], [2.837, 4.542, 12.753], [-0.1, 5.26, 13.037], [0.237, 1.674, 13.05], [1.864, 2.796, 14.57], [4.503, 2.763, 14.683], [3.166, 1.15, 16.045], [0.108, 0.252, 15.916], [0.124, 3.975, 16.012], [1.832, 2.784, 17.452], [4.521, 2.785, 17.435], [0.094, 1.61, 18.878], [3.187, 4.387, 18.881], [0.109, 5.309, 18.94], [1.82, 2.804, 20.365], [4.539, 2.811, 20.384], [3.18, 1.21, 21.851], [0.107, 0.299, 21.782], [0.107, 4.014, 21.875], [1.832, 2.822, 23.262], [4.527, 2.827, 23.266]]}, "structure_relaxed_in_r2scan": {"lattice_angstrom": [[6.152, 0.0, 0.0], [-3.076, 5.327, 0.0], [0.105, 2.144, 37.632]], "species": ["Zn", "Zn", "La", "Zn", "Zn", "La", "Si", "Zn", "C", "C", "C", "C", "Si", "Si", "Si", "Si", "C", "C", "C", "C", "Si", "Si", "Si", "Si", "C", "C", "C", "C", "Si", "Si", "Si", "Si", "C", "C", "C", "C", "Si", "Si", "Si", "Si", "C", "C", "C", "C", "Si", "Si", "Si", "Si", "C", "C", "C", "C", "Si", "Si", "Si", "Si", "C", "C", "C", "C", "Si", "Si", "Si", "Si", "C", "C", "C", "C", "Si", "Si", "Si", "Si", "Zn", "Zn", "La", "Zn", "Zn", "Zn", "Zn", "La", "Zn", "Zn", "Zn", "Zn", "Zn", "La", "Zn", "Zn", "Zn", "La", "Zn", "Zn", "Zn"], "cartesian_positions_angstrom": [[3.082, 2.315, -12.898], [3.082, 4.862, -12.832], [0.005, 3.238, -12.569], [1.75, 0.781, -11.32], [4.413, 0.781, -11.316], [3.078, 3.537, -9.929], [-0.003, 1.933, -9.837], [0.004, 4.735, -9.509], [-0.0, 1.753, -7.931], [-1.511, 4.426, -7.882], [1.512, 4.425, -7.882], [3.076, 1.806, -7.871], [4.588, 0.886, -7.304], [1.564, 0.887, -7.305], [0.0, 3.524, -7.217], [3.076, 3.54, -7.168], [0.0, 3.535, -5.33], [1.534, 0.888, -5.369], [3.076, 3.561, -5.31], [4.618, 0.888, -5.368], [1.53, 4.449, -4.726], [3.076, 1.764, -4.738], [-1.53, 4.449, -4.726], [0.0, 1.762, -4.727], [1.538, 4.44, -2.836], [3.076, 1.776, -2.836], [-1.538, 4.44, -2.836], [0.0, 1.776, -2.836], [0.0, 0.0, -2.205], [-1.538, 2.664, -2.205], [3.076, 0.0, -2.205], [1.538, 2.664, -2.205], [0.0, 0.0, -0.312], [-1.538, 2.664, -0.312], [3.076, 0.0, -0.312], [1.538, 2.664, -0.312], [1.538, 4.44, 0.312], [3.076, 1.776, 0.312], [-1.538, 4.44, 0.312], [0.0, 1.776, 0.312], [1.538, 4.44, 2.199], [3.076, 1.776, 2.199], [-1.538, 4.44, 2.199], [0.0, 1.776, 2.199], [0.0, 3.552, 2.83], [1.538, 0.888, 2.83], [3.076, 3.552, 2.83], [4.614, 0.888, 2.83], [0.001, 3.553, 4.725], [1.539, 0.887, 4.722], [3.075, 3.55, 4.739], [4.614, 0.887, 4.73], [1.533, 4.441, 5.349], [3.073, 1.768, 5.346], [-1.534, 4.443, 5.341], [0.005, 1.777, 5.334], [0.009, 1.778, 7.217], [-1.536, 4.443, 7.238], [1.532, 4.442, 7.251], [3.072, 1.762, 7.249], [-1.53, 2.657, 7.823], [-0.002, 0.011, 7.851], [1.538, 2.665, 7.87], [-0.004, 5.315, 7.892], [-1.52, 2.647, 9.687], [-0.003, 0.024, 9.732], [1.55, 2.672, 9.774], [-0.004, 5.298, 9.882], [3.088, 1.79, 10.37], [-1.604, 4.4, 10.365], [0.017, 1.79, 10.432], [1.602, 4.43, 10.46], [4.299, 2.648, 12.244], [2.798, 4.491, 12.761], [-0.121, 5.246, 13.015], [0.214, 1.644, 12.972], [1.836, 2.779, 14.551], [4.546, 2.731, 14.696], [3.14, 1.177, 16.056], [0.1, 0.277, 15.911], [0.12, 4.013, 16.016], [1.824, 2.8, 17.452], [4.532, 2.786, 17.413], [0.109, 1.584, 18.898], [3.19, 4.344, 18.914], [0.103, 5.297, 19.005], [1.803, 2.81, 20.406], [4.563, 2.819, 20.429], [3.19, 1.287, 21.938], [0.119, 0.318, 21.835], [0.108, 4.055, 21.962], [1.826, 2.851, 23.395], [4.542, 2.857, 23.4]]}}, {"contact_face": "(130)", "contact_strains_percent": [2.0, -0.6], "area_angstrom2": 65.5, "formula": "C72La8Si72Zn32", "electron_barrier_eV": 1.12, "hole_barrier_eV": 2.02, "interface_energy_J_per_m2": 1.93, "rough_electron_barrier_at_the_opposite_face_eV": 2.61, "k_mesh": [4, 4, 1], "largest_force_eV_per_angstrom": 0.053, "relaxation_settled": true, "thickest_mixed_layer_angstrom": 0.0, "contact_atoms": 40, "contact_atoms_over_3.6_angstrom_from_the_semiconductors": 25, "structure_from_the_learned_potential": {"lattice_angstrom": [[6.152, 0.0, 0.0], [0.0, 10.655, 0.0], [0.018, 2.289, 34.535]], "species": ["Zn", "Zn", "Zn", "Zn", "La", "Zn", "La", "Zn", "Zn", "Zn", "Zn", "C", "C", "C", "C", "C", "C", "C", "C", "Si", "Si", "Si", "Si", "Si", "Si", "Si", "Si", "C", "C", "C", "C", "C", "C", "C", "C", "Si", "Si", "Si", "Si", "Si", "Si", "Si", "Si", "C", "C", "C", "C", "C", "C", "C", "C", "Si", "Si", "Si", "Si", "Si", "Si", "Si", "Si", "C", "C", "C", "C", "C", "C", "C", "C", "Si", "Si", "Si", "Si", "Si", "Si", "Si", "Si", "C", "C", "C", "C", "C", "C", "C", "C", "Si", "Si", "Si", "Si", "Si", "Si", "Si", "Si", "C", "C", "C", "C", "C", "C", "C", "C", "Si", "Si", "Si", "Si", "Si", "Si", "Si", "Si", "C", "C", "C", "C", "C", "C", "C", "C", "Si", "Si", "Si", "Si", "Si", "Si", "Si", "Si", "C", "C", "C", "C", "C", "C", "C", "C", "Si", "Si", "Si", "Si", "Si", "Si", "Si", "Si", "Si", "C", "C", "C", "C", "C", "C", "C", "C", "Si", "Si", "Si", "Si", "Si", "Si", "Si", "La", "Zn", "Zn", "Zn", "Zn", "Zn", "Zn", "La", "Zn", "Zn", "Zn", "Zn", "Zn", "La", "Zn", "La", "Zn", "Zn", "Zn", "Zn", "Zn", "Zn", "La", "Zn", "Zn", "La", "Zn", "Zn", "Zn"], "cartesian_positions_angstrom": [[1.521, 0.249, -14.366], [0.168, 8.702, -14.122], [2.876, 8.71, -14.119], [1.532, 6.491, -14.099], [1.525, 3.478, -12.769], [4.604, 2.321, -12.375], [4.606, 6.034, -12.385], [6.243, 0.259, -12.359], [2.958, 0.26, -12.357], [4.6, 8.983, -12.272], [1.52, 7.984, -12.176], [4.611, 2.644, -10.38], [3.076, 5.311, -10.453], [6.145, 5.31, -10.455], [1.535, 2.68, -10.404], [4.61, 7.996, -10.401], [3.07, 10.654, -10.35], [0.0, 10.654, -10.35], [1.535, 7.998, -10.264], [3.056, 1.787, -9.809], [0.015, 1.787, -9.809], [1.535, 4.454, -9.812], [4.61, 4.406, -9.805], [0.006, 7.088, -9.789], [3.063, 7.088, -9.788], [1.535, 9.78, -9.764], [4.611, 9.782, -9.75], [3.074, 1.777, -7.878], [6.151, 1.777, -7.878], [4.612, 4.435, -7.885], [1.536, 4.444, -7.881], [6.139, 7.093, -7.876], [3.085, 7.093, -7.876], [4.612, 9.764, -7.858], [1.536, 9.77, -7.854], [0.002, 3.549, -7.264], [3.073, 3.549, -7.264], [4.613, 0.895, -7.255], [1.537, 0.894, -7.251], [4.613, 6.204, -7.253], [1.537, 6.213, -7.258], [3.074, 8.874, -7.248], [0.001, 8.874, -7.248], [3.076, 8.876, -5.345], [0.0, 8.876, -5.344], [4.614, 0.887, -5.346], [3.075, 3.552, -5.353], [1.538, 0.89, -5.343], [0.001, 3.552, -5.353], [4.614, 6.211, -5.347], [1.538, 6.217, -5.351], [4.614, 9.766, -4.732], [1.538, 9.768, -4.732], [-0.0, 1.777, -4.734], [4.614, 4.436, -4.734], [3.076, 1.777, -4.734], [1.538, 4.44, -4.735], [-0.001, 7.101, -4.732], [3.076, 7.101, -4.732], [4.614, 9.767, -2.836], [1.538, 9.767, -2.836], [0.0, 1.776, -2.836], [4.614, 4.44, -2.836], [3.076, 1.776, -2.836], [1.538, 4.44, -2.836], [0.0, 7.103, -2.836], [3.076, 7.103, -2.836], [0.0, 0.0, -2.205], [3.076, 0.0, -2.205], [1.538, 2.664, -2.205], [0.0, 5.327, -2.205], [4.614, 2.664, -2.205], [3.076, 5.327, -2.205], [1.538, 7.991, -2.205], [4.614, 7.991, -2.205], [0.0, 0.0, -0.312], [3.076, 0.0, -0.312], [1.538, 2.664, -0.312], [0.0, 5.327, -0.312], [4.614, 2.664, -0.312], [3.076, 5.327, -0.312], [1.538, 7.991, -0.312], [4.614, 7.991, -0.312], [4.614, 9.767, 0.312], [1.538, 9.767, 0.312], [0.0, 1.776, 0.312], [4.614, 4.44, 0.312], [3.076, 1.776, 0.312], [1.538, 4.44, 0.312], [0.0, 7.103, 0.312], [3.076, 7.103, 0.312], [4.614, 9.767, 2.199], [1.538, 9.767, 2.199], [0.0, 1.776, 2.199], [4.614, 4.44, 2.199], [3.076, 1.776, 2.199], [1.538, 4.44, 2.199], [0.0, 7.103, 2.199], [3.076, 7.103, 2.199], [3.076, 8.879, 2.83], [0.0, 8.879, 2.83], [4.614, 0.888, 2.83], [3.076, 3.552, 2.83], [1.538, 0.888, 2.83], [0.0, 3.552, 2.83], [4.614, 6.215, 2.83], [1.538, 6.215, 2.83], [3.072, 8.883, 4.752], [0.006, 8.883, 4.752], [4.614, 0.887, 4.729], [3.077, 3.556, 4.73], [1.539, 0.884, 4.755], [0.0, 3.556, 4.73], [4.614, 6.213, 4.73], [1.538, 6.222, 4.731], [4.614, 9.769, 5.338], [1.539, 9.768, 5.367], [-0.007, 1.785, 5.335], [4.614, 4.437, 5.35], [3.084, 1.786, 5.336], [1.538, 4.447, 5.34], [-0.006, 7.097, 5.341], [3.082, 7.097, 5.341], [3.09, 1.795, 7.231], [6.14, 1.795, 7.23], [1.539, 4.455, 7.233], [6.131, 7.094, 7.235], [3.099, 7.094, 7.235], [4.614, 9.759, 7.238], [4.615, 4.435, 7.256], [1.538, 9.763, 7.397], [1.539, 2.678, 7.824], [6.08, 0.055, 7.844], [3.148, 0.055, 7.845], [1.539, 7.872, 7.841], [6.144, 5.326, 7.871], [3.086, 5.325, 7.871], [4.615, 2.678, 7.899], [4.614, 7.985, 7.914], [1.538, 9.732, 9.552], [1.538, 2.672, 9.678], [3.085, 5.352, 9.768], [6.14, 5.352, 9.768], [1.536, 7.937, 9.76], [3.097, 0.01, 9.774], [6.13, 0.009, 9.774], [4.612, 8.0, 9.811], [4.614, 2.636, 9.838], [1.537, 4.435, 10.306], [4.614, 4.432, 10.424], [3.021, 1.796, 10.444], [0.056, 1.795, 10.443], [3.084, 7.124, 10.519], [6.141, 7.125, 10.52], [4.614, 9.746, 10.529], [1.54, 10.253, 12.398], [0.092, 5.026, 12.399], [2.989, 5.029, 12.402], [1.546, 2.828, 12.438], [4.617, 9.574, 13.011], [3.085, 7.441, 13.111], [0.004, 7.439, 13.113], [4.619, 2.422, 13.132], [4.621, 5.637, 14.209], [1.54, 1.82, 14.655], [3.255, 10.614, 14.916], [5.983, 10.61, 14.918], [1.542, 8.476, 14.972], [1.545, 5.089, 15.184], [4.615, 4.619, 16.434], [4.622, 7.974, 16.112], [3.314, 2.48, 16.248], [5.921, 2.482, 16.253], [4.619, 0.481, 16.94], [1.542, 7.457, 17.302], [0.177, 5.425, 18.162], [2.902, 5.424, 18.169], [1.544, 10.612, 17.595], [1.543, 3.285, 17.87], [4.612, 9.916, 18.984], [4.618, 2.767, 19.383], [3.299, 7.78, 19.09], [5.941, 7.784, 19.098], [4.62, 5.825, 20.023]]}, "structure_relaxed_in_r2scan": {"lattice_angstrom": [[6.152, 0.0, 0.0], [0.0, 10.655, 0.0], [0.011, 2.009, 34.772]], "species": ["Zn", "Zn", "Zn", "Zn", "La", "Zn", "La", "Zn", "Zn", "Zn", "Zn", "C", "C", "C", "C", "C", "C", "C", "C", "Si", "Si", "Si", "Si", "Si", "Si", "Si", "Si", "C", "C", "C", "C", "C", "C", "C", "C", "Si", "Si", "Si", "Si", "Si", "Si", "Si", "Si", "C", "C", "C", "C", "C", "C", "C", "C", "Si", "Si", "Si", "Si", "Si", "Si", "Si", "Si", "C", "C", "C", "C", "C", "C", "C", "C", "Si", "Si", "Si", "Si", "Si", "Si", "Si", "Si", "C", "C", "C", "C", "C", "C", "C", "C", "Si", "Si", "Si", "Si", "Si", "Si", "Si", "Si", "C", "C", "C", "C", "C", "C", "C", "C", "Si", "Si", "Si", "Si", "Si", "Si", "Si", "Si", "C", "C", "C", "C", "C", "C", "C", "C", "Si", "Si", "Si", "Si", "Si", "Si", "Si", "Si", "C", "C", "C", "C", "C", "C", "C", "C", "Si", "Si", "Si", "Si", "Si", "Si", "Si", "Si", "Si", "C", "C", "C", "C", "C", "C", "C", "C", "Si", "Si", "Si", "Si", "Si", "Si", "Si", "La", "Zn", "Zn", "Zn", "Zn", "Zn", "Zn", "La", "Zn", "Zn", "Zn", "Zn", "Zn", "La", "Zn", "La", "Zn", "Zn", "Zn", "Zn", "Zn", "Zn", "La", "Zn", "Zn", "La", "Zn", "Zn", "Zn"], "cartesian_positions_angstrom": [[1.531, 0.386, -14.396], [0.134, 8.912, -14.088], [2.928, 8.912, -14.091], [1.531, 6.719, -14.247], [1.532, 3.586, -12.745], [4.609, 2.453, -12.39], [4.612, 6.12, -12.302], [6.314, 0.324, -12.344], [2.903, 0.328, -12.344], [4.604, 9.113, -12.187], [1.535, 8.028, -12.195], [4.614, 2.643, -10.388], [3.071, 5.306, -10.456], [6.156, 5.306, -10.457], [1.538, 2.675, -10.414], [4.612, 7.999, -10.407], [3.076, 10.642, -10.354], [-0.0, 10.643, -10.352], [1.537, 7.995, -10.277], [3.059, 1.787, -9.804], [0.017, 1.787, -9.804], [1.538, 4.446, -9.788], [4.614, 4.4, -9.801], [0.019, 7.086, -9.78], [3.056, 7.085, -9.779], [1.537, 9.769, -9.758], [4.614, 9.782, -9.723], [3.075, 1.772, -7.881], [6.153, 1.772, -7.881], [4.613, 4.433, -7.887], [1.538, 4.441, -7.879], [6.141, 7.091, -7.874], [3.086, 7.091, -7.874], [4.613, 9.761, -7.847], [1.538, 9.767, -7.855], [0.002, 3.544, -7.262], [3.074, 3.544, -7.261], [4.614, 0.894, -7.252], [1.538, 0.889, -7.25], [4.613, 6.2, -7.249], [1.538, 6.206, -7.254], [3.072, 8.872, -7.243], [0.003, 8.872, -7.244], [3.076, 8.871, -5.343], [-0.0, 8.871, -5.344], [4.614, 0.884, -5.348], [3.076, 3.548, -5.353], [1.538, 0.885, -5.345], [0.0, 3.547, -5.353], [4.614, 6.207, -5.347], [1.538, 6.212, -5.35], [4.614, 9.764, -4.732], [1.538, 9.764, -4.731], [0.0, 1.773, -4.732], [4.614, 4.433, -4.733], [3.076, 1.773, -4.732], [1.538, 4.435, -4.735], [-0.001, 7.098, -4.73], [3.076, 7.098, -4.73], [4.614, 9.767, -2.836], [1.538, 9.767, -2.836], [0.0, 1.776, -2.836], [4.614, 4.44, -2.836], [3.076, 1.776, -2.836], [1.538, 4.44, -2.836], [0.0, 7.103, -2.836], [3.076, 7.103, -2.836], [0.0, 0.0, -2.205], [3.076, 0.0, -2.205], [1.538, 2.664, -2.205], [0.0, 5.327, -2.205], [4.614, 2.664, -2.205], [3.076, 5.327, -2.205], [1.538, 7.991, -2.205], [4.614, 7.991, -2.205], [0.0, 0.0, -0.312], [3.076, 0.0, -0.312], [1.538, 2.664, -0.312], [0.0, 5.327, -0.312], [4.614, 2.664, -0.312], [3.076, 5.327, -0.312], [1.538, 7.991, -0.312], [4.614, 7.991, -0.312], [4.614, 9.767, 0.312], [1.538, 9.767, 0.312], [0.0, 1.776, 0.312], [4.614, 4.44, 0.312], [3.076, 1.776, 0.312], [1.538, 4.44, 0.312], [0.0, 7.103, 0.312], [3.076, 7.103, 0.312], [4.614, 9.767, 2.199], [1.538, 9.767, 2.199], [0.0, 1.776, 2.199], [4.614, 4.44, 2.199], [3.076, 1.776, 2.199], [1.538, 4.44, 2.199], [0.0, 7.103, 2.199], [3.076, 7.103, 2.199], [3.076, 8.879, 2.83], [0.0, 8.879, 2.83], [4.614, 0.888, 2.83], [3.076, 3.552, 2.83], [1.538, 0.888, 2.83], [0.0, 3.552, 2.83], [4.614, 6.215, 2.83], [1.538, 6.215, 2.83], [3.077, 8.874, 4.735], [-0.002, 8.874, 4.735], [4.614, 0.876, 4.731], [3.075, 3.54, 4.729], [1.538, 0.879, 4.735], [0.001, 3.54, 4.729], [4.614, 6.201, 4.722], [1.538, 6.212, 4.727], [4.613, 9.761, 5.364], [1.538, 9.761, 5.358], [-0.004, 1.765, 5.351], [4.613, 4.425, 5.345], [3.08, 1.764, 5.351], [1.538, 4.436, 5.339], [-0.008, 7.096, 5.34], [3.084, 7.096, 5.34], [3.082, 1.761, 7.248], [6.146, 1.761, 7.248], [1.538, 4.437, 7.228], [6.135, 7.091, 7.226], [3.093, 7.092, 7.226], [4.613, 9.758, 7.277], [4.614, 4.416, 7.242], [1.538, 9.75, 7.265], [1.538, 2.654, 7.839], [6.148, -0.004, 7.897], [3.079, -0.004, 7.897], [1.538, 7.937, 7.83], [6.144, 5.324, 7.848], [3.084, 5.324, 7.848], [4.614, 2.647, 7.896], [4.614, 7.983, 7.911], [1.537, 9.626, 10.173], [1.538, 2.66, 9.705], [3.09, 5.329, 9.747], [6.137, 5.329, 9.747], [1.538, 7.878, 9.706], [3.07, -0.014, 9.831], [6.157, -0.014, 9.83], [4.614, 7.99, 9.828], [4.614, 2.636, 9.828], [1.538, 4.428, 10.299], [4.614, 4.421, 10.418], [3.036, 1.795, 10.478], [0.04, 1.795, 10.478], [3.076, 7.104, 10.477], [6.152, 7.104, 10.477], [4.614, 9.753, 10.562], [1.544, 10.699, 12.675], [0.064, 5.222, 12.376], [3.024, 5.222, 12.376], [1.542, 3.167, 12.549], [4.618, 9.717, 13.103], [2.963, 7.647, 13.061], [0.12, 7.649, 13.06], [4.617, 2.614, 13.291], [4.62, 5.877, 14.151], [1.542, 2.09, 14.781], [3.27, 10.797, 15.138], [5.967, 10.796, 15.138], [1.543, 8.659, 15.133], [1.542, 5.208, 15.328], [4.618, 4.609, 16.283], [4.618, 8.105, 16.194], [3.276, 2.532, 16.469], [5.96, 2.532, 16.47], [4.618, 0.564, 17.204], [1.543, 7.43, 17.533], [-0.049, 5.458, 18.165], [3.133, 5.457, 18.166], [1.542, 10.666, 17.767], [1.542, 3.42, 18.141], [4.618, 9.86, 19.178], [4.618, 2.767, 19.546], [3.32, 7.7, 19.293], [5.916, 7.701, 19.292], [4.618, 5.768, 20.262]]}}], "notes_on_the_results": {"notes": ["the search could add or remove atoms at the chemical potentials given, as if from a reservoir, and the interface energy includes what that gained; had the two crystals been their only source, with pure elements left over, the same cells would give 1.83 J/m², or less if those elements reacted in turn"]}, "run_times": ["structure search with the learned potential PET-MAD, 2 runs (93 to 184 atoms): 637 to 1,079 s each on 16 vCPUs (AMD EPYC).", "r²SCAN relaxation in our DFT code, 2 runs (93 to 184 atoms): 117 to 269 s each on 16 vCPUs (AMD EPYC, Intel Xeon).", "r²SCAN single point in our DFT code (93 atoms): 282 s on 16 vCPUs (AMD EPYC).", "r²SCAN single point in our DFT code (184 atoms): 151 s on 16 vCPUs (AMD EPYC)."]}